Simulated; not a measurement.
{"formula": "WPt5Cu2", "space_group": "I4/mmm", "property": "orbital make-up of the electronic states", "method": {"name": "r²SCAN, with Löwdin's projections of the states", "program": "our DFT code", "known_error": "In our tests on 61 crystals, our DFT code and VASP agreed within 0.05 eV on a centre and 1 point on a share nine times in ten, but another choice of orbitals often changes a share by 10 to 60% of itself, and typically moves a centre by 0.1 eV, or by 0.3 for an early metal's d and 0.7 for a metal's p."}, "notes": ["Our DFT code projects the states on free atoms' orbitals, made orthogonal by Löwdin's method, and our own script averages over energy, so counts and shares are approximate.", "A shell's centre is the mean energy of the middle 80% of its filled states, over all its element's atoms, and its marks are the means around their 10% and 90% points. Its count includes its share of the bonds, so a formally empty shell has one too.", "Energies are from the Fermi level, and states are counted down to −12 eV, or −17 for W 5d. A shell may have gaps between its marks, so its centre is a mean and needn't be a level. Weight in a distant band can pull a mark far out, and the centre too.", "Densities of states are of both spins, and are converged to about 5%, except beside narrow peaks and in dips. Those at the Fermi level are averaged over about 0.1 eV, so beside a steep edge they take in its tail.", "The rest of the states lies in shells that aren't named, such as most elements' outer s, or in no orbital, as between the atoms. Most metals' empty p shells aren't projected on, so their neighbours' counts and shares take in part of that weight.", "These states are calculated without spin–orbit coupling, which would split Pt 5d and W 5d."], "structure": {"cell": {"a": 3.938, "c": 14.844}, "sites": [["W", "2a", 0, 0, 0], ["Pt", "2b", 0, 0, 0.5], ["Pt", "8g", 0, 0.5, 0.1287], ["Cu", "4e", 0, 0, 0.2522]], "relaxed_in": "r²SCAN", "starting_structure": "a calculated one from the Alexandria database"}, "values": {"filled_shells": {"W 5d": {"electrons_per_atom": 4.8, "centre_eV": -4.0, "lower_mark_eV": -6.9, "upper_mark_eV": -0.6}, "Pt 5d": {"electrons_per_atom": 9.0, "centre_eV": -3.91, "lower_mark_eV": -6.5, "upper_mark_eV": -1.1}, "Cu 3d": {"electrons_per_atom": 9.7, "centre_eV": -2.48, "lower_mark_eV": -4.3, "upper_mark_eV": -1.2}}, "states_at_the_fermi_level_per_eV_per_atom": 0.93, "mean_states_per_eV_per_atom_in_ranges_from_the_fermi_level": {"−1.5 to 0 eV": 0.92, "−0.3 to 0 eV": 0.64, "0 to 0.3 eV": 0.87, "0 to 1.5 eV": 0.64}, "shares_at_the_fermi_level_percent": {"Pt 5d": 45, "W 5d": 29, "Cu 3d": 8, "the rest": 18}, "states_at_the_fermi_level_per_eV_per_atom_of_its_element": {"W 5d": 2.16, "Pt 5d": 0.67, "Cu 3d": 0.31}}, "ground_state": {"method": "r²SCAN", "program": "our DFT code", "energy_above_hull_meV_per_atom": 54, "magnetic_order": "none"}, "notes_on_the_results": {"notes": ["Within 1.5 eV of the Fermi level the density of states, per eV and atom and averaged over about 0.1 eV, is highest (1.63) at −1.30 eV. Within 1.5 eV of the Fermi level it is lowest (0.40) at +0.75 eV."]}, "run_times": {"this_property": ["Our DFT code, r²SCAN single point with density of states (8 atoms, 9×9×9 k-mesh, 17×17×17 k-mesh for the density of states): 20 s on 16 vCPUs (AMD EPYC)."]}}